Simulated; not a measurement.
{"formula": "YZnAsO", "space_group": "P4/nmm", "property": "large polarons", "method": {"name": "r²SCAN, by Fröhlich's model and Feynman's solution of it, from the band masses, the Born charges and the vibrations at Γ", "program": "dft", "known_error": "In our tests on six simple semiconductors and halides, the electrons' coupling lay within 20% of the value that follows from measurements in five (listed by Devreese, arXiv:cond-mat/0004497) and was half of it in CuCl (whose measured phonon we took from memory), and holes, edges of d or f bands and compounds of Pb, Bi or Po weren't tested."}, "notes": ["Spin–orbit coupling is left out. Where the edge is made of the p, d or f levels of As, it can change a mass severalfold, and the other values change with the mass.", "Masses are in electron masses, at the polar phonons' energy from each band edge, and α is the Fröhlich coupling. The model leaves out short-range forces, which can trap a carrier whatever its α.", "Here k is in the reciprocal vectors of the cell that is given.", "The remaining notes are on the crystal's structure and ground state.", "The gap in r²SCAN is typically 20 to 30% too narrow, by our tests."], "structure": {"origin_choice": 2, "cell": {"a": 3.938, "c": 8.879}, "sites": [["Y", "2c", 0.25, 0.25, 0.3782], ["Zn", "2a", 0.75, 0.25, 0], ["As", "2c", 0.25, 0.25, 0.8197], ["O", "2b", 0.75, 0.25, 0.5]], "relaxed_in": "r²SCAN", "starting_structure": "a calculated one from the Materials Project"}, "values": {"electron_frohlich_coupling": null, "electron_polaron_binding_meV": null, "electron_polaron_mass_m_e": null, "hole_frohlich_coupling": 1.29, "hole_polaron_binding_meV": 44, "hole_polaron_mass_m_e": 0.6, "mean_longitudinal_polar_phonon_meV": 34}, "ground_state": {"method": "r²SCAN", "program": "dft", "energy_above_hull_meV_per_atom": 0, "magnetic_order": "none"}, "notes_on_the_results": {"notes": ["ε∞ is 8.85 and ε₀ is 25.4, and 1/ε∞ − 1/ε₀, as a mean over directions, is 0.0738. The longitudinal polar modes that screen most lie between 13 and 66 meV. One mean stands for them only roughly.", "Electrons, at Γ: the conductivity mass is 0.33, and α uses ⟨√m⟩² = 0.42, over 2 bands. Summed over the polar modes, α is 1.03, and with a mean phonon of 34 meV the length √(ħ/2mω) is 16.3 Å. The polaron is bound by 35.6 meV, and its mass is 0.41. With the band's anisotropy, the coupling is taken to add to the polaron's mass as α = 1.24 would in a round band. By direction and band, the masses run from about 0.12 to 1.5 or more, so one mass stands for them only roughly. None of these numbers for the electrons counts as a value, since in r²SCAN another valley, or a flat stretch of the band, lies within 0.05 eV of their edge, and the model leaves that out.", "Holes, at a point near k = (0.14, 0, 0): the conductivity mass is 0.40, and α uses ⟨√m⟩² = 0.66. Summed over the polar modes, α is 1.29, and with a mean phonon of 34 meV the length √(ħ/2mω) is 13.0 Å. The polaron is bound by 44.4 meV, and its mass is 0.60. With the band's anisotropy, the coupling is taken to add to the polaron's mass as α = 2.13 would in a round band. By direction and band, the masses run from about 0.14 to 3.8 or more, so one mass stands for them only roughly."]}, "run_times": {"this_property": ["r²SCAN DFPT Γ-point phonons, permittivity and Born charges with their ground state (8 atoms, 100 k-points, 1,176-point k-mesh for the field's response in a reduced basis): 1.9 min on 16 vCPUs (Intel Xeon).", "r²SCAN single point with band energies, 5 runs (8 atoms, 64 k-points): from 5 s (bands at 3 k-points) to 15 s (bands at 98 k-points) on 4 vCPUs (Intel Xeon), summing to 43 s.", "Together these used 34 vCPU-minutes."]}}